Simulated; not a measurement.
{"formula": "Na2MnInSe4", "space_group": "P2/m", "property": "Bader charges", "method": {"name": "r²SCAN, with Bader's analysis of the density", "program": "our DFT code", "known_error": "In our tests on over 100 crystals, our DFT code's and VASP's mean charges of an element differed by 0.01 e in the median, and by about 0.3 e at most, in perchlorates, where our DFT code's match a calculation with all the electrons."}, "notes": ["A Bader charge is not an oxidation state: in a salt it's usually smaller, and in an alloy it also counts how the atoms share the space.", "Our own script averages the atoms' charges, and gives any maximum of the density on a bond between two like atoms of a non-metal or metalloid to those atoms.", "Electrons between the atoms, as in an electride, count as an atom's unless the density has a maximum there.", "The remaining notes are on the crystal's structure and ground state.", "Without a U, r²SCAN can turn an insulating sulfide or selenide with moments into a metal, as r²SCAN did GaV₄S₈ in our tests, though most such metals had no gap in HSE06 either.", "r²SCAN can give a metal moments that are too large, or that the real one lacks, and can choose the wrong order."], "values": {"mean_charges_e": {"Na": 0.85, "Mn": 1.23, "In": 1.28, "Se": -1.05}, "mean_basin_volumes_Å3": {"Na": 9.7, "Mn": 11.8, "In": 16.2, "Se": 33.8}}, "structure": {"cell": {"a": 6.721, "b": 3.921, "c": 7.283, "beta": 107.84}, "sites": [["Na", "1a", 0, 0, 0], ["Na", "1e", 0.5, 0.5, 0], ["Mn", "1f", 0, 0.5, 0.5], ["In", "1g", 0.5, 0, 0.5], ["Se", "2m", 0.2292, 0, 0.713], ["Se", "2n", 0.2468, 0.5, 0.2842]], "relaxed_in": "r²SCAN", "starting_structure": "a calculated one from the Alexandria database"}, "ground_state": {"method": "r²SCAN", "program": "our DFT code", "energy_above_hull_meV_per_atom": 17, "magnetic_order": "ferromagnetic"}, "run_times": {"this_property": ["Our DFT code, r²SCAN single point with Bader charges (8 atoms, 560 k-points, spin-polarised): 30 s on 16 vCPUs (AMD EPYC)."]}}